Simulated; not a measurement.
{"series": "Core levels after adsorption of compounds of Ru on bare Ge(100), with buckled dimers (p(2×2))", "what_changes": "the ligands", "about": "These values are gathered from the members' own records, and the series may have further members that aren't given here. A pair of members is compared in the methods that have both. The methods disagree on it if two put it in opposite orders, each by more than any stated margin, and it's otherwise too close to tell if one is within that margin. Signs are counted likewise. A percentage is null where the mean size is within the margin. Agreement between methods doesn't show that they're right.", "quantities": [{"quantity": "Ru 3d5/2 binding energy from the clean face's vacuum level, in eV", "methods_and_checks": ["Plane-wave PAW DFT in VASP 6.6.1, as the difference of total energies with and without a core hole, corrected on a surface for the hole's periodic images. Each functional takes the same structure, which r²SCAN+rVV10 in our DFT code relaxed, mostly from a learned potential's proposal. Each element's binding energies are tied to one measured line, so the functionals' agreement on their size shows little, and it's their changes between members that test them. The runs have a frozen core, and on our test molecules r²SCAN's 2p shifts of Al, Si, P and S were on average 6 to 7% larger than all-electron PySCF's, by up to 0.6 eV, and some metals' were off by as large a share or more. A small shift whose initial- and final-state parts nearly cancel can be off by a larger one. A member with unlike atoms of an element gives the sort that its note names. Unless the quantity names an element, that atom can be of another element from one member to the next, as the one that binds comes first. Outside metals each face has its own zero, its vacuum level, so a change of binding energy between faces includes that of their potentials, and spectra wouldn't show it as it stands. Members can differ in their site and coverage, and their own records have the known errors."], "members": [{"member": "RuCp2", "note": "3d5/2 of Ru in RuCp2, bonded to 9 C, and to Ge of the surface; its own record has a doubt; its sort is unchecked against measurements", "r²SCAN": 285.42, "HSE06": 285.37, "PBEsol": 285.26}, {"member": "Ru(EtCp)2", "note": "3d5/2 of Ru in Ru(EtCp)2, bonded to 7 C, and to 3 Ge of the surface; its own record has a doubt; its sort is unchecked against measurements", "r²SCAN": 285.25, "HSE06": 285.16, "PBEsol": 285.02}], "agreement": {"margin": 0.1, "all methods": {"on_each_member's_sign": {"agree": 2, "disagree": 0}, "on_each_pair's_order": {"agree": 1, "disagree": 0}}, "HSE06 against r²SCAN": {"on_each_member's_sign": {"agree": 2, "disagree": 0}, "on_each_pair's_order": {"agree": 1, "disagree": 0}, "mean_difference": -0.07, "mean_absolute_difference_as_percent_of_the_mean_size": 0.0, "mean_absolute_difference_in_changes_between_members_as_percent_of_their_mean_size": 23.5}, "PBEsol against r²SCAN": {"on_each_member's_sign": {"agree": 2, "disagree": 0}, "on_each_pair's_order": {"agree": 1, "disagree": 0}, "mean_difference": -0.195, "mean_absolute_difference_as_percent_of_the_mean_size": 0.1, "mean_absolute_difference_in_changes_between_members_as_percent_of_their_mean_size": 41.2}}}, {"quantity": "shift of the named atom's line from the free molecule's, in eV", "methods_and_checks": ["Plane-wave PAW DFT in VASP 6.6.1, as the difference of total energies with and without a core hole, corrected on a surface for the hole's periodic images. Each functional takes the same structure, which r²SCAN+rVV10 in our DFT code relaxed, mostly from a learned potential's proposal. Each element's binding energies are tied to one measured line, so the functionals' agreement on their size shows little, and it's their changes between members that test them. The runs have a frozen core, and on our test molecules r²SCAN's 2p shifts of Al, Si, P and S were on average 6 to 7% larger than all-electron PySCF's, by up to 0.6 eV, and some metals' were off by as large a share or more. A small shift whose initial- and final-state parts nearly cancel can be off by a larger one. A member with unlike atoms of an element gives the sort that its note names. Unless the quantity names an element, that atom can be of another element from one member to the next, as the one that binds comes first. Outside metals each face has its own zero, its vacuum level, so a change of binding energy between faces includes that of their potentials, and spectra wouldn't show it as it stands. Members can differ in their site and coverage, and their own records have the known errors."], "members": [{"member": "RuCp2", "note": "3d5/2 of Ru in RuCp2, bonded to 9 C, and to Ge of the surface; counted from free RuCp2's Ru bonded to 10 C; its own record has a doubt; its sort is unchecked against measurements", "r²SCAN": -0.34, "HSE06": -0.4, "PBEsol": -0.45}, {"member": "Ru(EtCp)2", "note": "3d5/2 of Ru in Ru(EtCp)2, bonded to 7 C, and to 3 Ge of the surface; counted from free Ru(EtCp)2's Ru bonded to 10 C; its own record has a doubt; its sort is unchecked against measurements", "r²SCAN": -0.23, "HSE06": -0.33, "PBEsol": -0.41}], "agreement": {"margin": 0.1, "all methods": {"on_each_member's_sign": {"agree": 2, "disagree": 0}, "on_each_pair's_order": {"agree": 0, "disagree": 0, "too_close_to_tell": 1}}, "HSE06 against r²SCAN": {"on_each_member's_sign": {"agree": 2, "disagree": 0}, "on_each_pair's_order": {"agree": 0, "disagree": 0, "too_close_to_tell": 1}, "mean_difference": -0.08, "mean_absolute_difference_as_percent_of_the_mean_size": 28.1, "mean_absolute_difference_in_changes_between_members_as_percent_of_their_mean_size": 36.4}, "PBEsol against r²SCAN": {"on_each_member's_sign": {"agree": 2, "disagree": 0}, "on_each_pair's_order": {"agree": 0, "disagree": 0, "too_close_to_tell": 1}, "mean_difference": -0.145, "mean_absolute_difference_as_percent_of_the_mean_size": 50.9, "mean_absolute_difference_in_changes_between_members_as_percent_of_their_mean_size": 63.6}}}, {"quantity": "C 1s binding energy from the clean face's vacuum level, in eV", "methods_and_checks": ["Plane-wave PAW DFT in VASP 6.6.1, as the difference of total energies with and without a core hole, corrected on a surface for the hole's periodic images. Each functional takes the same structure, which r²SCAN+rVV10 in our DFT code relaxed, mostly from a learned potential's proposal. Each element's binding energies are tied to one measured line, so the functionals' agreement on their size shows little, and it's their changes between members that test them. The runs have a frozen core, and on our test molecules r²SCAN's 2p shifts of Al, Si, P and S were on average 6 to 7% larger than all-electron PySCF's, by up to 0.6 eV, and some metals' were off by as large a share or more. A small shift whose initial- and final-state parts nearly cancel can be off by a larger one. A member with unlike atoms of an element gives the sort that its note names. Unless the quantity names an element, that atom can be of another element from one member to the next, as the one that binds comes first. Outside metals each face has its own zero, its vacuum level, so a change of binding energy between faces includes that of their potentials, and spectra wouldn't show it as it stands. Members can differ in their site and coverage, and their own records have the known errors."], "members": [{"member": "RuCp2", "note": "1s of C in RuCp2, bonded to H and 2 C, and to Ge of the surface; its own record has a doubt; its sort is unchecked against measurements", "r²SCAN": 288.97, "HSE06": 289.0, "PBEsol": 289.06}, {"member": "Ru(EtCp)2", "note": "1s of C in Ru(EtCp)2, bonded to H and 2 C, and to Ge of the surface; its own record has a doubt; its sort is unchecked against measurements", "r²SCAN": 289.15, "HSE06": 289.16, "PBEsol": 289.15}], "agreement": {"margin": 0.1, "all methods": {"on_each_member's_sign": {"agree": 2, "disagree": 0}, "on_each_pair's_order": {"agree": 0, "disagree": 0, "too_close_to_tell": 1}}, "HSE06 against r²SCAN": {"on_each_member's_sign": {"agree": 2, "disagree": 0}, "on_each_pair's_order": {"agree": 1, "disagree": 0}, "mean_difference": 0.02, "mean_absolute_difference_as_percent_of_the_mean_size": 0.0, "mean_absolute_difference_in_changes_between_members_as_percent_of_their_mean_size": 11.1}, "PBEsol against r²SCAN": {"on_each_member's_sign": {"agree": 2, "disagree": 0}, "on_each_pair's_order": {"agree": 0, "disagree": 0, "too_close_to_tell": 1}, "mean_difference": 0.045, "mean_absolute_difference_as_percent_of_the_mean_size": 0.0, "mean_absolute_difference_in_changes_between_members_as_percent_of_their_mean_size": 50.0}}}, {"quantity": "shift from the substrate's own line, of a surface atom that the species has changed, in eV", "methods_and_checks": ["Plane-wave PAW DFT in VASP 6.6.1, as the difference of total energies with and without a core hole, corrected on a surface for the hole's periodic images. Each functional takes the same structure, which r²SCAN+rVV10 in our DFT code relaxed, mostly from a learned potential's proposal. Each element's binding energies are tied to one measured line, so the functionals' agreement on their size shows little, and it's their changes between members that test them. The runs have a frozen core, and on our test molecules r²SCAN's 2p shifts of Al, Si, P and S were on average 6 to 7% larger than all-electron PySCF's, by up to 0.6 eV, and some metals' were off by as large a share or more. A small shift whose initial- and final-state parts nearly cancel can be off by a larger one. A member with unlike atoms of an element gives the sort that its note names. Unless the quantity names an element, that atom can be of another element from one member to the next, as the one that binds comes first. Outside metals each face has its own zero, its vacuum level, so a change of binding energy between faces includes that of their potentials, and spectra wouldn't show it as it stands. Members can differ in their site and coverage, and their own records have the known errors."], "members": [{"member": "RuCp2", "note": "3d5/2 of surface Ge bonded to 3 Ge, and to C of the species; its own record has a doubt; its sort is unchecked against measurements", "r²SCAN": -0.06, "HSE06": -0.04, "PBEsol": -0.06}, {"member": "Ru(EtCp)2", "note": "3d5/2 of surface Ge bonded to 3 Ge, and to C of the species; its own record has a doubt; its sort is unchecked against measurements", "r²SCAN": -0.02, "HSE06": 0.04, "PBEsol": -0.03}], "agreement": {"margin": 0.1, "all methods": {"on_each_member's_sign": {"agree": 0, "disagree": 0, "too_close_to_tell": 2}, "on_each_pair's_order": {"agree": 0, "disagree": 0, "too_close_to_tell": 1}}, "HSE06 against r²SCAN": {"on_each_member's_sign": {"agree": 0, "disagree": 0, "too_close_to_tell": 2}, "on_each_pair's_order": {"agree": 0, "disagree": 0, "too_close_to_tell": 1}, "mean_difference": 0.04, "mean_absolute_difference_as_percent_of_the_mean_size": null, "mean_absolute_difference_in_changes_between_members_as_percent_of_their_mean_size": null}, "PBEsol against r²SCAN": {"on_each_member's_sign": {"agree": 0, "disagree": 0, "too_close_to_tell": 2}, "on_each_pair's_order": {"agree": 0, "disagree": 0, "too_close_to_tell": 1}, "mean_difference": -0.005, "mean_absolute_difference_as_percent_of_the_mean_size": null, "mean_absolute_difference_in_changes_between_members_as_percent_of_their_mean_size": null}}}]}